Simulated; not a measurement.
{"formula": "Ho2Ti2O5S2", "space_group": "I4/mmm", "property": "relaxed structure and formation energy", "method": {"name": "r²SCAN", "program": "our DFT code", "known_error": "On compounds of trivalent lanthanides with 4f in the core in our tests, it missed measured volumes by 1.5% and five formation enthalpies by 0.1 eV per atom on average. Its competing phases and elements may have used any of our builds. Put on one zero, their energies agreed within 0.13 meV per atom in nine of ten, but about one magnetic run in fifty ended in another state."}, "notes": ["A learned potential took the relaxation's first steps, and DFT finished it. No distortion of lower symmetry was looked for, except any that an order of spins or orbitals brings, so the crystal may be unstable against one.", "The hull is built from a list of measured and predicted phases of these elements, in the same method. Most of those were relaxed by a learned potential and then loosely by DFT, which in a few left the potential's cell as it was.", "A label such as O1 counts that element's sites, in the structure's order.", "Our list of phases has no other structure of this formula, so none was compared.", "Ho is calculated as trivalent, with its 4f electrons held in the core, so their moment and levels are left out. Its PAW file is pslibrary's, regenerated with an added f projector that was set by agreement with VASP.", "Holding 4f in the core leaves false steps in formation energy from one lanthanide to the next. In our tests against measurement, and relative to La₂O₃, the sesquioxides in plain r²SCAN are bound too weakly by 0.4 eV for each Pr, 0.25 for Nd and 0.1 for Sm, and too strongly by up to 0.1 for Tb to Er and 0.2 for Tm. Gd's and Lu's, with 4f in the valence, are 0.15 and 0.2 too weak on that scale. The steps are smaller in alloys. The energy above the hull mostly cancels these steps. A frozen 4f shell overstates the lanthanides' contraction. In our r²SCAN tests against measured cells, insulators' volumes were typically 2% too large with Pr or Nd and 1 to 2% too small with Dy to Tm, against 0.5% too large with Y, La or Lu."], "values": {"formation_energy_eV_per_atom": -3.216, "energy_above_hull_meV_per_atom": 0, "band_gap_eV": 1.03, "gap_is_direct": true, "least_direct_gap_eV": 1.03, "density_g_per_cm3": 5.87, "volume_Å3_per_atom": 14.66, "magnetic_order_without_4f_moments": "none", "dimensions_of_bonding": 3, "is_polar": false, "nearest_neighbours_Å": {"Ti–O": 1.8, "Ho–O": 2.42, "Ho–S": 2.8}, "neighbours": {"Ho": "4 O at 2.42 Å and 5 S (4 at 2.80 and 1 at 2.94 Å)", "Ti": "5 O (1 at 1.80 and 4 at 1.94 Å) and 1 S at 2.89 Å [TiO₅S octahedron, uneven bonds, angles 76 to 104°]", "O1": "2 Ti at 1.80 Å (180° apart)", "O2": "2 Ti at 1.94 Å (151° apart) and 2 Ho at 2.42 Å", "S": "5 Ho (4 at 2.80 and 1 at 2.94 Å) and 1 Ti at 2.89 Å"}, "shortest_distances_of_other_pairs_Å": {"Ho–Ti": 3.33, "Ti–Ti": 3.6, "Ho–Ho": 3.76}, "lowest_mixture_of_other_formulas": [{"formula": "Ho2O2S", "space_group": "P-3m1", "share_of_atoms": 0.455, "formation_energy_eV_per_atom": -3.575, "structure_is_from": "the Materials Project"}, {"formula": "TiO2", "space_group": "I4_1/amd", "share_of_atoms": 0.409, "formation_energy_eV_per_atom": -3.326, "structure_is_from": "the Materials Project"}, {"formula": "TiS2", "space_group": "P-3m1", "share_of_atoms": 0.136, "formation_energy_eV_per_atom": -1.498, "structure_is_from": "the Materials Project"}], "energy_above_that_mixture_meV_per_atom": -26}, "structure": {"cell": {"a": 3.756, "c": 22.854}, "sites": [["Ho", "4e", 0, 0, 0.3336], ["Ti", "4e", 0, 0, 0.0787], ["O", "2a", 0, 0, 0], ["O", "8g", 0, 0.5, 0.1], ["S", "4e", 0, 0, 0.2051]], "relaxed_in": "r²SCAN", "before_relaxation": {"source": "a calculated one, made by putting other elements into a structure from the Materials Project or the Crystallography Open Database and relaxing it with the learned potential PET-OMat", "space_group": "I4/mmm", "cell": {"a": 3.787, "c": 22.929}, "sites": [["Ho", "4e", 0, 0, 0.3332], ["Ti", "4e", 0, 0, 0.0792], ["O", "2a", 0, 0, 0], ["O", "8g", 0, 0.5, 0.1007], ["S", "4e", 0, 0, 0.2055]]}}, "notes_on_the_results": {"notes": ["Through its 4 O and 5 S, Ho shares faces with 4 Ho and 4 Ti, edges with 4 Ho, and corners with 4 Ho and 1 Ti. Through its 5 O and 1 S, Ti shares faces with 4 Ho, and corners with 1 Ho and 5 Ti (Ti–O–Ti 151 to 180°).", "The formation energy is relative to hcp Ho (taken without spin, though weak 5d moments would lower that metal by about 20 meV per atom in r²SCAN with 4f frozen), ω-Ti (lower in r²SCAN than its usual form), O₂ molecules and orthorhombic S₈.", "The TiO₂ in the mixture lies 14 meV per atom below its usual form, which is in space group P4_2/mnm (COD 9001681).", "The relaxed crystal is itself among the listed phases, one built by analogy with a form of Y₂Ti₂O₅S₂.", "No moments survive from a start with parallel spins.", "The band gap is direct, at Γ.", "At its size, the gap in r²SCAN is typically 20 to 40% too narrow, by our tests, and can be under half the real one."]}, "run_times": {"relaxation_and_ground_state": ["The learned potential PET-OMat, first guess at the structure, which DFT may not use (11 atoms): 9 s on 4 vCPUs (AMD EPYC).", "Our DFT code, r²SCAN single point, 2 runs (11 atoms): 14 s (72 k-points, spin-polarised) and 15 s (256 k-points) on 4 vCPUs (Intel Xeon).", "Our DFT code, r²SCAN relaxation (11 atoms, 128 k-points, 6 steps): 17 s on 4 vCPUs (Intel Xeon).", "Our DFT code, r²SCAN single point with band energies, 5 runs (11 atoms, 72 k-points): from 8 s (bands at 5 k-points) to 25 s (bands at 56 k-points) on 4 vCPUs (Intel Xeon), summing to 67 s.", "Together these used 8.1 vCPU-minutes."]}}